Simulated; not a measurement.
{"formula": "BaIr2O6", "space_group": "P-31m", "property": "Raman spectrum", "method": {"name": "harmonic modes at Γ, from force constants by displacements in r²SCAN", "program": "The DFT code, with our own scripts for the modes and their symmetries", "known_error": "In our tests on 8 metals, half of 23 measured Raman lines were met within 2.1%, but three were 13 to 15% off."}, "notes": ["Only a few kinds of bond are examined in naming a mode's motion, so it may also stretch others.", "The lines' areas aren't calculated.", "Scattering by magnons is left out.", "The k-points can move a metal's low modes far: in our tests a denser mesh raised one by half in one metal, and made a large imaginary one real in another.", "The values leave out spin–orbit coupling.", "The remaining notes are on the crystal's structure and ground state.", "Without a U, r²SCAN can turn an insulating oxide or halide with moments into a metal.", "r²SCAN can give a metal moments that are too large, or that the real one lacks, and can choose the wrong order."], "caution": "Some of these results are doubtful; see the notes after them.", "values": {"lines_allowed_by_symmetry": 6, "strongest_line_cm-1": null, "strongest_line_percent_of_area": null, "strongest_line_efficiency_1e-9_per_cm_per_sr": null, "total_efficiency_1e-9_per_cm_per_sr": null, "lines": [{"frequency_cm-1": 204, "symmetry": "Eg", "kinetic_energy_and_motion": "Ir 63%, O 37%"}, {"frequency_cm-1": 274, "symmetry": "Eg", "kinetic_energy_and_motion": "O 71%, Ir 29%"}, {"frequency_cm-1": 294, "symmetry": "A1g", "kinetic_energy_and_motion": "O 100%"}, {"frequency_cm-1": 468, "symmetry": "Eg", "kinetic_energy_and_motion": "O 95%; stretches Ir–O"}, {"frequency_cm-1": 588, "symmetry": "Eg", "kinetic_energy_and_motion": "O 97%; stretches Ir–O"}, {"frequency_cm-1": 682, "symmetry": "A1g", "kinetic_energy_and_motion": "O 100%; stretches Ir–O"}], "optical_modes_by_where_symmetry_allows_them": {"Raman": "2A1g + 4Eg", "infrared": "3A2u + 4Eu", "neither Raman nor infrared": "A1u + 2A2g"}}, "structure": {"cell": {"a": 5.315, "c": 5.555}, "sites": [["Ba", "1a", 0, 0, 0], ["Ir", "2d", "1/3", "2/3", 0.5], ["O", "6k", 0.3949, 0, 0.3065]], "relaxed_in": "r²SCAN", "starting_structure": "a calculated one from the Open Quantum Materials Database"}, "ground_state": {"method": "r²SCAN", "program": "dft", "energy_above_hull_meV_per_atom": 21, "magnetic_order": "antiferromagnetic"}, "notes_on_the_results": {"notes": ["In r²SCAN the crystal has no gap, so any laser would be in resonance.", "A separate calculation of its harmonic spectrum, by frozen waves, found no imaginary mode at its own wavevectors.", "The remaining notes are on the crystal's structure and ground state.", "Spin–orbit coupling takes the ground state's density of states at the Fermi level from 0.10 to 0.03 per eV per atom.", "The moments vanish in a run with spin–orbit coupling, so the magnetic order that is given may exist only without it."]}, "run_times": {"this_property": ["r²SCAN finite-difference Γ-point phonons with their ground state (18 atoms, 500 k-points, spin-polarised): 18 min on 16 vCPUs (AMD EPYC)."]}}